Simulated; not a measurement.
{"formula": "Cs4ScNp3S8", "space_group": "R-3m", "property": "relaxed structure and formation energy", "method": {"name": "r²SCAN+rVV10", "program": "dft", "known_error": "On compounds of Pa to Cm in our tests, with or without rVV10, it missed over 50 measured formation enthalpies by 0.07 to 0.08 eV per atom and 147 volumes by 2.2% on average."}, "notes": ["A learned potential took the relaxation's first steps, and DFT finished it. No distortion of lower symmetry was looked for, except any that an order of spins or orbitals brings, so the crystal may be unstable against one.", "The values with spin–orbit coupling rest on a further run, with no atom moved and the spins started along c. All the others leave it out. With Pa to Cm we haven't tested the coupling's effect on the formation energy against measurement, and it can differ much between functionals and between programs.", "The hull is built from a list of measured and predicted phases of these elements, in the same method. Most of those were relaxed by a learned potential and then loosely by DFT, which in a few left the potential's cell as it was.", "In our tests the cohesive energies of 22 transition metals missed by 0.4 eV per atom on average, and a compound carries its elements' errors in proportion.", "In our tests the cohesive energies of Th to Cm missed by up to 1 eV per atom.", "A label such as Cs1 counts that element's sites, in the structure's order.", "The formation energy is relative to bcc Cs, hcp Sc (ferromagnetic in r²SCAN+rVV10, unlike the real metal; the moments lower that metal by about 40 meV per Sc atom), α-Np and orthorhombic S₈.", "Our list of phases has no other structure of this formula, so none was compared.", "A partly filled 5f shell has several states in r²SCAN, and a calculation can end in one that is up to 0.1 eV per atom above the lowest, with another gap and another ranking of the magnetic orders.", "The moments on neptunium are the spins alone, without the orbital moment, which opposes the spin and is usually as large or larger. The real moments on neptunium, and their order, may be quite different, or they may vanish.", "Neptunium has no stable isotope, so this crystal is radioactive.", "With spin–orbit coupling a gap in r²SCAN+rVV10 is usually too narrow, so it needn't be nearer the real one than the gap without.", "r²SCAN+rVV10 can choose the wrong magnetic order, or give one to a crystal that really has none."], "caution": "Some of these results are doubtful; see the notes after them.", "values": {"formation_energy_eV_per_atom": -1.936, "energy_above_hull_meV_per_atom": 13, "cohesive_energy_eV_per_atom": 4.85, "band_gap_eV": 0.25, "density_g_per_cm3": 5.5, "volume_Å3_per_atom": 29.15, "magnetic_order": "ferromagnetic", "kind_of_order_is_decided_in_this_method": false, "net_moment_μB_per_formula_unit": 12.0, "formation_energy_with_spin_orbit_eV_per_atom": -1.897, "band_gap_with_spin_orbit_eV": 0.0, "dimensions_of_bonding": 3, "is_polar": false, "nearest_neighbours_Å": {"Sc–S": 2.67, "Np–S": 2.8, "Cs–S": 3.45}, "neighbours": {"Cs1": "6 S at 3.57 Å", "Cs2": "6 S at 3.45 Å", "Sc": "6 S at 2.67 Å [ScS₆ octahedron, angles 86 to 94°]", "Np": "6 S (2 at 2.80 and 4 at 2.83 Å) [NpS₆ octahedron, angles 81 to 99°]", "S1": "3 Np at 2.80 Å and 3 Cs at 3.45 Å", "S2": "1 Sc at 2.67 Å, 2 Np at 2.83 Å and 3 Cs (2 at 3.45 and 1 at 3.57 Å)"}, "lowest_mixture_of_other_formulas": [{"formula": "CsNpS2", "space_group": "P6_3/mmc", "share_of_atoms": 0.75, "formation_energy_eV_per_atom": -1.926, "structure_is_from": "Alexandria"}, {"formula": "CsScS2", "space_group": "P6_3/mmc", "share_of_atoms": 0.25, "formation_energy_eV_per_atom": -2.014, "structure_is_by_analogy": true}], "energy_above_that_mixture_meV_per_atom": 13}, "structure": {"cell": {"a": 8.208, "c": 23.984}, "sites": [["Cs", "3a", 0, 0, 0], ["Cs", "9e", 0.5, 0, 0], ["Sc", "3b", 0, 0, 0.5], ["Np", "9d", 0.5, 0, 0.5], ["S", "6c", 0, 0, 0.229], ["S", "18h", 0.1583, 0.8417, 0.5601]], "relaxed_in": "r²SCAN+rVV10", "before_relaxation": {"source": "a calculated one from the Alexandria database", "space_group": "R-3m", "cell": {"a": 8.174, "c": 24.105}, "sites": [["Cs", "3a", 0, 0, 0], ["Cs", "9e", 0.5, 0, 0], ["Sc", "3b", 0, 0, 0.5], ["Np", "9d", 0.5, 0, 0.5], ["S", "6c", 0, 0, 0.2266], ["S", "18h", 0.1611, 0.8389, 0.5592]]}}, "notes_on_the_results": {"notes": ["Through its 6 S, Sc shares edges with 6 Np. Through its 6 S, Np shares edges with 2 Sc and 4 Np. That count leaves out Cs.", "The magnetic order is undecided, since the lowest states are too close to rank with confidence.", "The gap depends on the order: in r²SCAN+rVV10 and on the same k-points, another state, with opposed spins and no net moment, has a gap that is 0.12 eV wider.", "Whether the band gap is direct is left open, since the calculated cell is nearly 4 copies of a smaller one, whose bands it folds together. r²SCAN puts the filled 5f levels of neptunium too high and the empty ones too low, so the real gap may be much wider than r²SCAN's.", "With spin–orbit coupling any gap is at most 0.02 eV."]}, "run_times": {"relaxation_and_ground_state": ["The learned potential PET-OMat, first guess at the structure, which DFT may not use (16 atoms): 9 s on 4 vCPUs (Intel Xeon).", "r²SCAN+rVV10 single point (16 atoms, 25 k-points, spin-polarised): 3.5 min on 4 vCPUs (Intel Xeon).", "r²SCAN+rVV10 single point, 11 runs (spin-polarised): from 28 s (16 atoms, 4×4×4 k-mesh, light settings) to 27 min (32 atoms, 32 k-points, light settings) on 16 vCPUs (Intel Xeon), summing to 50 min.", "r²SCAN+rVV10 relaxation (16 atoms, 108 k-points, spin-polarised, 7 steps): 5.5 min on 16 vCPUs (Intel Xeon).", "r²SCAN+rVV10 single point with band energies, 3 runs (16 atoms, spin-polarised): from 1.8 min (98 k-points, bands at 50 k-points) to 4.3 min (3×3×3 k-mesh, bands at 8 k-points) on 16 vCPUs (Intel Xeon), summing to 8.1 min.", "r²SCAN+rVV10+SOC single point with band energies (16 atoms, 3×3×3 k-mesh, bands at 8 k-points): 8.3 min on 16 vCPUs (Intel Xeon).", "Together these used 19 vCPU-hours."]}}